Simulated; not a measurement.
{"formula": "Sr4BiAsO", "space_group": "I4mm", "property": "Pockels effect", "method": {"name": "r²SCAN perturbation theory for χ⁽²⁾, the Raman tensors and the Born charges, and r²SCAN+rVV10 finite displacements for the vibrations at Γ, in a clamped cell at 0 K and at low optical frequency", "program": "The DFT code, with our own scripts for combining those by Veithen, Gonze and Ghosez's formula", "known_error": "In our tests on three crystals whose gaps in r²SCAN are under 1.5 eV, CdSe's r was 0.9 times the measured one, GaAs's 1.4 times, and CuCl's had the wrong sign."}, "notes": ["r is in Voigt's notation, with x, y and z along a, b and c. Symmetry gives the entries that aren't listed, and all change sign in the inverted crystal.", "Each largest value is over all polarisations of the light and directions of the field. The field's sense, which isn't given, is the one that makes r positive, and its parts' signs follow that.", "A field E changes the refractive index n by −n³rE/2.", "If spin–orbit coupling, which this response leaves out, makes the real gap narrower than r²SCAN's is without it, the electrons' response is probably larger.", "Where a cation has a lone pair, as Pb, Bi and Sn can, r²SCAN can greatly overstate the polar distortion, as it did in PbTiO₃ and Sn₂P₂S₆.", "The tests that give the known error had no compound of Bi.", "The remaining notes are on the crystal's structure and ground state.", "Without spin–orbit coupling, the gap in r²SCAN+rVV10 of a compound of Pb, Bi or Po can be far wider than the real one, as it is in PbTe and Bi₂Te₃.", "With spin–orbit coupling a gap in r²SCAN+rVV10 is usually too narrow, so it needn't be nearer the real one than the gap without."], "structure": {"cell": {"a": 4.888, "c": 17.271}, "sites": [["Sr", "2a", 0, 0, 0], ["Sr", "2a", 0, 0, 0.3514], ["Sr", "4b", 0, 0.5, 0.1586], ["Bi", "2a", 0, 0, 0.8036], ["As", "2a", 0, 0, 0.5315], ["O", "2a", 0, 0, 0.143]], "relaxed_in": "r²SCAN+rVV10", "starting_structure": "a calculated one, made by putting other elements into a structure from the Materials Project or the Crystallography Open Database and relaxing it with the learned potential PET-OMat"}, "values": {"largest_r_pm_per_V": 1.88, "largest_n3r_pm_per_V": 38.6, "largest_n3r_over_the_permittivity_along_the_field_pm_per_V": 2.76, "of_the_largest_r": {"light_polarised": "at θ = 90° from z, at any φ", "field": "along c", "electrons_part_pm_per_V": 0.52, "ions_part_pm_per_V": 1.35, "clamped_permittivity_along_the_field": 14.0, "vibrations_that_give_most": [{"frequency_cm-1": 149, "part_pm_per_V": 0.8, "kinetic_energy": "76% on As and 24% on Sr"}, {"frequency_cm-1": 95, "part_pm_per_V": 0.42, "kinetic_energy": "54% on Sr and 40% on Bi"}, {"frequency_cm-1": 289, "part_pm_per_V": 0.17, "kinetic_energy": "89% on O and 11% on Sr"}]}, "r_pm_per_V": {"r13": 1.88, "r51": 1.33, "r33": -1.31}, "electrons_parts_pm_per_V": {"r13": 0.52, "r51": 0.56, "r33": -0.85}, "ions_parts_pm_per_V": {"r13": 1.35, "r51": 0.77, "r33": -0.46}, "refractive_indices_for_light_polarised": {"across c": 2.74, "along c": 2.653}}, "ground_state": {"method": "r²SCAN+rVV10", "program": "dft", "energy_above_hull_meV_per_atom": 0, "magnetic_order": "none"}, "notes_on_the_results": {"notes": ["The electrons' response keeps r²SCAN's own gap, which is about 1.5 eV on its k-mesh, though a mesh can miss the band edges. The cell is clamped, as above its acoustic resonances, so the part that a piezoelectric strain adds is left out.", "The product n³r is largest for about the same light and field as r.", "The ratio of n³r to the clamped permittivity along the field is largest for about the same light and field as r."]}, "run_times": {"this_property": ["r²SCAN DFPT Raman tensors and χ⁽²⁾ with their ground state (7 atoms, 5×5×5 k-mesh, 12×12×12 k-mesh for the density and further k-points of its own for the field's response): 7.8 min on 16 vCPUs (Intel Xeon).", "r²SCAN+rVV10 finite-difference Γ-point phonons with their ground state (7 atoms, 147 k-points): 1.7 min on 16 vCPUs (Intel Xeon).", "r²SCAN DFPT permittivity and Born charges with their ground state (7 atoms, 147 k-points, 1,176-point k-mesh for the density and further k-points of its own for the field's response): 57 s on 16 vCPUs (AMD EPYC).", "Together these used 2.8 vCPU-hours."]}}